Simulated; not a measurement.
{"film": "amorphous Ga–Zn oxide (Ga:Zn = 1:5)", "atoms_in_a_cell": {"Ga": 12, "Zn": 60, "O": 78}, "method": "Plane-wave PAW calculations in our DFT code, on periodic amorphous cells of about 72 metal atoms, which a learned potential quenched and r²SCAN relaxed. The other methods are single points there, and the nuclei are at rest. DD-PBE0 has 1/ε∞ of exact exchange, and HISS is a double range-separated hybrid. DD-RSH-CAM has Thomas and Fermi's range here, counting the d shells, which isn't fitted to ε(q) as the published method's is. In the gaps that share is 0.288 and that range 1.29 Å⁻¹, while for ε∞ DD-PBE0's share is 1.11 over r²SCAN's ε∞ of the cell. The structures are from the one k-point (¼, ¼, ¼), and the levels and masses from a 2×2×2 mesh that includes Γ. Permittivities are by perturbation theory, with the field on a shifted 2×2×2 mesh. The middle of the smooth cutoff is at 540 eV, or 510 in the hybrids and 570 in TASK, and the ageing's trials were at 330.", "film's_making": "The film is modelled by 7 cubic, periodic and stoichiometric cells of 150 atoms, with no surface and no hydrogen of their own. A learned potential cooled each from a melt, at 30 K/ps from 1,900 to 700 K, at no pressure. Most compositions were cooled more slowly, but those like this one then tend to crystallise. 1 more of this film's cells was dropped for beginning to crystallise. r²SCAN relaxed the cells to zero pressure, though a cube keeps a shear stress of about 1 GPa, and aged them: it put a vacancy (neutral, and +2) or a proton at each O, or a hydride beside each metal atom, relaxed, undid that and relaxed again, and kept any form that was over 0.04 eV lower with no O–O or metal–metal bond. A wider search can still find lower ones. A sputtered or ALD film isn't made so, and its structure may differ.", "definitions": "The gap is from the highest filled level to the lowest empty one. The former is a localised tail state, so it isn't a Tauc gap. An edge's zero is the electrostatic potential within 0.5 Å of the O nuclei, less the free atom's, as a mean. It depends on the PAW datasets, so only changes between films in one method mean anything. Those aren't band offsets, since the zero moves with O's neighbours, as a core level does. The mass is the mean of three at the conduction band's minimum, with no carriers. The ions' part is harmonic and at fixed strain, and one soft mode can raise it greatly, so a film's is its cells' median. A metal atom is bonded to each O within 2.65 Å for In, 2.4 for Ga and 2.5 for Zn. The number of atoms that a state is spread over is the inverse of the sum of their shares' squares. Bragg strength is the mean of the three largest |⟨exp(ik·r)⟩|², and crystal-like atoms are counted by Steinhardt's q₆, each for the more ordered of the cations and the anions. A cell that passed 0.35 or 25% was dropped.", "known_errors": "In one cell of InGaZnO₄, Γ alone gave gaps within 0.05 eV (1.1%) of this mesh's in r²SCAN, TASK, HSE06, PBE0, DD-RSH-CAM and G₀W₀, and finer meshes raised r²SCAN's ε∞ by 0.4%. G₀W₀'s gap there, at Γ, was 21% wider from HSE06 than from r²SCAN. Before any ageing, eight cells of InGaZnO₄ that were three times as large had mean gaps at Γ 11 ± 4% narrower in r²SCAN and 7 ± 2% in HSE06 than eight of this size (with standard errors). So the gap isn't converged in size, probably since a larger cell holds a deeper tail state. In r²SCAN those cells were 1.3 ± 0.8% denser, and their mean bonds 0.1 to 0.2% longer. For ten cells drawn at random across the films, r²SCAN in VASP (at 600 eV, with its own PAW datasets) gave gaps at Γ 1.2 to 2.7% narrower than our DFT code's, and pressures of 0.8 to 1.1 GPa, which our DFT code's stiffnesses turn into 0.8 to 1.2% more volume. With harder datasets, at 750 eV and Γ alone, one of them had −0.6 GPa.", "lab_check": "Against measured films, r²SCAN's densities of InGaZnO₄, In₂O₃ and Ga₂O₃ were 2.3% off and the peaks of six bond lengths 0.9% (root mean squares), within our bars of 5 and 2%. Ten measured gaps, of eight compositions from In:Ga:Zn 1:0:1 to Ga₂O₃, were compared with the nearest of ours. On average HSE06's were 21% too narrow, which misses our bar of 15%, r²SCAN's 56%, TASK's 25% and those of G₀W₀ on r²SCAN 6%, while HISS's were 8% too wide, DD-PBE0's 9% and DD-RSH-CAM's 34%. A measured gap is an extrapolated onset, which leaves out the tail states that set these. HSE06's changes with composition were off by 18% of the measured changes (0.14 eV), within our bar of 50%. With no bar set, for InGaZnO₄ and Ga₂O₃ the root of DD-PBE0's ε∞ was 3 to 5% under the refractive index at 620 to 980 nm, and that ε∞ with the ions' part was 1 and 10% over the static permittivity. The masses and edges weren't checked.", "cell": 7, "structure_in_r²SCAN": {"cube's_side_Å": 12.2873, "positions_Å": ["Ga 10.217 10.907 10.428", "Ga 9.102 4.048 7.993", "Ga 10.206 9.552 7.417", "Ga 8.719 8.191 11.563", "Ga 6.889 0.856 9.858", "Ga 10.351 2.482 5.557", "Ga 8.633 1.050 7.206", "Ga 5.592 2.499 3.913", "Ga 11.881 0.210 6.802", "Ga 3.804 2.967 6.721", "Ga 7.342 12.036 3.161", "Ga 5.223 9.791 4.126", "Zn 10.671 7.917 1.865", "Zn 0.703 6.378 4.139", "Zn 3.085 9.976 9.989", "Zn 6.174 7.891 8.861", "Zn 9.433 7.992 4.311", "Zn 5.596 0.531 6.910", "Zn 1.325 6.547 10.817", "Zn 3.228 7.375 8.985", "Zn 8.202 6.798 6.605", "Zn 8.340 0.616 0.120", "Zn 2.390 11.523 7.450", "Zn 6.630 10.500 12.121", "Zn 10.572 5.116 3.639", "Zn 11.320 6.509 6.839", "Zn 12.148 10.494 2.101", "Zn 8.759 5.537 1.106", "Zn 2.402 10.002 3.256", "Zn 0.650 9.379 11.580", "Zn 3.179 0.158 5.009", "Zn 4.247 7.177 2.716", "Zn 0.513 9.204 8.597", "Zn 1.401 7.636 1.692", "Zn 0.851 2.473 7.819", "Zn 3.573 1.198 9.282", "Zn 4.955 6.975 6.000", "Zn 10.324 6.900 9.348", "Zn 0.769 12.146 9.948", "Zn 10.174 3.328 0.027", "Zn 5.579 4.695 1.768", "Zn 7.751 5.644 10.325", "Zn 7.325 3.273 12.028", "Zn 3.516 4.914 4.161", "Zn 1.953 5.364 7.030", "Zn 2.312 8.275 6.086", "Zn 1.377 2.515 11.752", "Zn 2.906 2.340 2.260", "Zn 0.826 0.481 3.239", "Zn 2.439 5.175 1.322", "Zn 3.801 9.559 0.716", "Zn 7.572 10.222 6.048", "Zn 8.571 2.616 2.899", "Zn 10.433 1.657 9.694", "Zn 12.177 3.439 2.160", "Zn 11.942 4.256 9.736", "Zn 10.424 0.260 3.109", "Zn 5.913 5.052 8.351", "Zn 1.162 3.064 4.816", "Zn 7.032 5.523 3.968", "Zn 0.377 10.341 5.295", "Zn 3.030 4.115 9.504", "Zn 11.470 0.648 0.381", "Zn 7.489 10.620 8.803", "Zn 2.349 11.993 0.339", "Zn 7.188 8.022 1.964", "Zn 4.651 12.137 1.996", "Zn 4.630 9.806 7.290", "Zn 4.638 2.231 11.940", "Zn 9.197 10.266 1.313", "Zn 11.391 5.870 0.072", "Zn 4.743 5.767 11.492", "O 10.635 11.508 1.420", "O 4.340 4.094 8.048", "O 2.059 9.572 7.521", "O 11.798 11.373 3.869", "O 8.576 7.417 9.912", "O 8.508 1.297 9.017", "O 11.776 1.547 2.175", "O 11.762 3.031 11.292", "O 3.248 6.833 7.099", "O 6.974 3.603 3.450", "O 4.507 8.854 5.558", "O 9.006 8.782 2.573", "O 11.599 10.602 6.912", "O 6.625 1.541 11.538", "O 9.790 7.065 0.340", "O 8.566 6.313 4.776", "O 12.135 2.385 6.086", "O 6.415 6.638 7.254", "O 11.209 8.121 8.079", "O 5.919 6.315 10.054", "O 1.252 12.089 5.972", "O 1.666 3.422 1.194", "O 11.685 6.052 10.412", "O 10.067 0.363 11.159", "O 9.628 9.765 11.711", "O 9.431 10.504 8.786", "O 2.409 10.216 11.789", "O 1.404 8.949 4.515", "O 4.952 10.958 0.527", "O 1.246 4.254 8.536", "O 5.439 1.062 8.786", "O 3.979 11.122 3.644", "O 12.242 8.842 1.100", "O 8.779 2.334 0.947", "O 12.088 0.895 8.568", "O 9.981 3.350 4.023", "O 5.591 8.576 2.822", "O 5.519 3.955 12.226", "O 2.675 4.051 5.683", "O 10.173 0.676 6.210", "O 2.597 11.782 9.367", "O 10.643 4.689 1.480", "O 0.244 4.427 3.797", "O 5.032 2.063 5.647", "O 4.317 3.518 2.969", "O 8.662 4.596 11.666", "O 12.020 10.446 10.162", "O 9.709 5.833 7.559", "O 11.116 7.000 3.561", "O 2.973 8.584 2.025", "O 7.689 11.525 1.366", "O 1.568 8.302 10.036", "O 5.121 6.017 4.317", "O 9.070 8.870 6.109", "O 4.161 11.595 6.526", "O 0.997 6.240 0.436", "O 0.874 0.614 11.729", "O 8.725 0.797 3.683", "O 10.578 3.340 8.765", "O 7.394 12.041 6.902", "O 7.165 6.002 1.995", "O 8.803 2.856 6.586", "O 1.620 11.380 2.075", "O 3.091 5.886 10.314", "O 0.672 6.505 6.078", "O 7.591 4.315 8.910", "O 2.370 6.184 3.137", "O 6.870 10.653 4.312", "O 4.432 8.923 9.096", "O 7.154 8.635 0.096", "O 3.617 1.133 0.914", "O 6.618 9.457 7.630", "O 4.190 6.002 1.069", "O 2.246 1.579 3.958", "O 5.900 0.906 3.038", "O 3.083 2.546 10.671", "O 2.690 1.790 7.583", "O 7.204 11.392 10.482"], "greatest_shear_stress_from_being_held_cubic_GPa": 1.9}, "network_in_r²SCAN": {"percent_of_atoms_by_their_number_of_bonds": {"Ga": {"4": 92, "5": 8}, "Zn": {"3": 3, "4": 88, "5": 8}, "O": {"3": 29, "4": 67, "5": 4}}, "bonds'_quartiles_Å": {"Ga–O": [1.829, 1.864, 1.885], "Zn–O": [1.948, 1.976, 2.026]}, "percent_of_linked_polyhedra_that_share": {"a corner": 90, "an edge": 10, "a face": 0}, "radius_of_a_cell's_widest_void_to_the_nuclei_Å": 2.5, "Bragg_strength": 0.23, "percent_of_crystal-like_atoms": 3, "mean_Bader_charges_e": {"Ga": 1.93, "Zn": 1.29, "O": -1.29}}, "edge_states_in_HSE06": {"highest_filled": {"atoms_that_it_is_spread_over": 11, "percent_on": {"Ga": 1, "Zn": 18, "O": 81}}, "lowest_empty": {"atoms_that_it_is_spread_over": 138, "percent_on": {"Ga": 7, "Zn": 48, "O": 44}}}, "warnings_on_these_values": ["permittivities: soft_polar_mode"], "values": {"gap, in eV": {"r²SCAN": 1.29, "TASK": 2.25, "HSE06": 2.47, "HISS": 3.37, "DD-PBE0": 3.54, "DD-RSH-CAM": 4.38, "G₀W₀ on r²SCAN": 2.93}, "valence edge against a reference at the O atoms, in eV": {"r²SCAN": -9.98, "TASK": -10.47, "HSE06": -10.85, "HISS": -11.87, "DD-PBE0": -11.55, "DD-RSH-CAM": -12.43}, "conduction edge against a reference at the O atoms, in eV": {"r²SCAN": -8.69, "TASK": -8.22, "HSE06": -8.38, "HISS": -8.5, "DD-PBE0": -8.01, "DD-RSH-CAM": -8.05}, "electron's effective mass, in m₀": {"r²SCAN": 0.234, "TASK": 0.297, "HSE06": 0.272}, "optical permittivity ε∞": {"r²SCAN": 4.09, "DD-PBE0": 3.55}, "ions' part of the static permittivity": {"r²SCAN": 8.8}, "density, in g/cm³": {"r²SCAN": 5.38}, "mean Ga–O bond, in Å": {"r²SCAN": 1.868}, "mean Zn–O bond, in Å": {"r²SCAN": 2.0}, "mean number of bonds of Ga": {"r²SCAN": 4.08}, "mean number of bonds of Zn": {"r²SCAN": 4.05}, "mean number of bonds of O": {"r²SCAN": 3.74}}, "ageing_in_r²SCAN": {"trials": 656, "of_which_lowered_the_cell": 11, "lower_forms_taken": 7, "each_cell's_fall_in_energy_eV": [0.94], "like_trials_afterwards_at_random_sites": 24, "falls_of_over_0.04_eV_in_those": []}, "note_on_the_runs": "A run of the ageing, or of its test, holds dozens to hundreds of relaxations, of which only the longest gives the steps and atoms below. A figure in a warning there is one run's.", "run_times": ["anneals by molecular dynamics, and relaxations with a learned potential, and not DFT, 5 runs (150 atoms): 112 to 1,038 s each on one shared H100.", "r²SCAN relaxation of the atoms and the volume, in our DFT code (150 atoms): 24 s on 16 vCPUs (AMD EPYC).", "r²SCAN relaxations that age the cell, in our DFT code, 2 runs (149 to 151 atoms): 540 to 1,212 s each on one H200.", "r²SCAN relaxation of the atoms and the volume, in our DFT code (150 atoms): 12 s on one H200.", "permittivities by perturbation theory, in r²SCAN and then DD-PBE0, in our DFT code (150 atoms): 123 s on one H200.", "single points in r²SCAN, TASK, HSE06, HISS, DD-PBE0, DD-RSH-CAM, with the search for lower states, in our DFT code (150 atoms): 136 s on one H200.", "G₀W₀ on r²SCAN, in our DFT code (150 atoms): 29 s on one H200.", "effective masses by perturbation theory, in r²SCAN, TASK and HSE06, in our DFT code (150 atoms): 18 s on one H200.", "r²SCAN relaxations that test the cell's ageing, in our DFT code (149 atoms): 74 s on one H200."]}